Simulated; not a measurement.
{"formula": "Na3SiO3(OH)·H2O", "space_group": "P2_1/c", "property": "electronic permittivity and Born charges", "method": {"name": "HSE06 perturbation theory, with the ions held, on the structure from r²SCAN", "program": "dft", "known_error": "In our tests of HSE06 on 19 crystals without moments, the electronic permittivity was typically 2% from the measured one, and at worst 35% too low, but no tested crystal was molecular or hydrogen-bonded."}, "notes": ["The indices and the reflectance, at normal incidence, hold well below the gap and above the vibrations, and the polarisability is by Clausius and Mossotti's relation. A single permittivity is a mean over directions, and the single index and the reflectance follow from the mean electronic permittivity. The principal indices are listed lowest first, and the birefringence is their spread.", "Tensors have x along a and y in the plane of a and b, and a Born tensor is that of the atom at its site's listed position, with a row for each direction of the field. An element's sites are numbered in the structure's order.", "The structure's stability wasn't tested in HSE06.", "The remaining notes are on the crystal's structure and ground state.", "The gap in r²SCAN is typically 20 to 30% too narrow, by our tests."], "structure": {"cell": {"a": 7.826, "b": 5.939, "c": 11.108, "beta": 105.38}, "sites": [["Na", "4e", 0.0204, 0.2437, 0.0607], ["Na", "4e", 0.2459, 0.0127, 0.8331], ["Na", "4e", 0.3999, 0.1923, 0.5671], ["H", "4e", 0.0136, 0.6165, 0.1726], ["H", "4e", 0.158, 0.026, 0.285], ["H", "4e", 0.4257, 0.0944, 0.3314], ["Si", "4e", 0.3095, 0.7092, 0.636], ["O", "4e", 0.0704, 0.1511, 0.2768], ["O", "4e", 0.1892, 0.5627, 0.1084], ["O", "4e", 0.2309, 0.5126, 0.537], ["O", "4e", 0.3355, 0.6384, 0.7817], ["O", "4e", 0.4873, 0.2275, 0.3819]], "relaxed_in": "r²SCAN", "starting_structure": "a measured one from the Crystallography Open Database"}, "values": {"electronic_permittivity": 2.27, "refractive_index": 1.51, "principal_refractive_indices": [1.487, 1.507, 1.523], "birefringence": 0.037, "reflectance_below_the_gap": 0.041, "electronic_polarisability_Å3_per_formula_unit": 8.83, "electronic_permittivity_tensor": [[2.32, 0, -0.01], [0, 2.27, 0], [-0.01, 0, 2.21]], "born_charges_e": [{"site": "Na1", "mean": 1.04, "tensor": [[1.02, 0, 0.06], [0, 1.05, 0.02], [0.12, 0.01, 1.06]]}, {"site": "Na2", "mean": 1.05, "tensor": [[1.03, 0.02, 0.01], [-0.01, 1.05, 0.04], [-0.03, 0.04, 1.07]]}, {"site": "Na3", "mean": 1.05, "tensor": [[1.0, 0.01, -0.03], [-0.01, 1.1, -0.05], [-0.03, -0.03, 1.05]]}, {"site": "H1", "mean": 0.63, "tensor": [[1.18, -0.11, -0.41], [0, 0.25, -0.02], [-0.31, 0.01, 0.46]]}, {"site": "H2", "mean": 0.66, "tensor": [[1.03, -0.57, -0.01], [-0.49, 0.66, 0.08], [-0.1, 0.14, 0.3]]}, {"site": "H3", "mean": 0.76, "tensor": [[0.54, 0.55, 0.32], [0.42, 1.21, 0.48], [0.25, 0.52, 0.54]]}, {"site": "Si", "mean": 2.67, "tensor": [[2.64, -0.11, 0.01], [0.14, 2.69, -0.22], [0.07, 0.07, 2.68]]}, {"site": "O1", "mean": -1.24, "tensor": [[-1.73, 0.25, 0.23], [0.25, -1.02, -0.08], [0.2, -0.11, -0.98]]}, {"site": "O2", "mean": -1.69, "tensor": [[-1.86, -0.34, 0.02], [-0.32, -1.85, -0.18], [0.01, -0.14, -1.37]]}, {"site": "O3", "mean": -1.59, "tensor": [[-1.33, -0.05, -0.1], [-0.1, -1.73, -0.32], [-0.12, -0.37, -1.7]]}, {"site": "O4", "mean": -1.77, "tensor": [[-1.57, 0.05, -0.02], [-0.08, -1.82, 0.48], [0.01, 0.42, -1.92]]}, {"site": "O5", "mean": -1.57, "tensor": [[-1.94, -0.44, -0.08], [-0.48, -1.58, -0.19], [-0.05, -0.24, -1.19]]}]}, "ground_state": {"method": "r²SCAN", "program": "dft", "energy_above_hull_meV_per_atom": 1, "magnetic_order": "none"}, "run_times": {"this_property": ["HSE06 single point (48 atoms, 9 k-points): 36 s on 16 vCPUs (Intel Xeon).", "HSE06 DFPT permittivity and Born charges with their ground state (48 atoms, 9 k-points, further k-points of its own for the field's response): 1.9 min on 32 vCPUs (Intel Xeon).", "Together these used 69 vCPU-minutes."]}}